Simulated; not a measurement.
{"formula": "Na3YSc2S6", "space_group": "C2/m", "property": "Bader charges", "method": {"name": "r²SCAN, with Bader's analysis of the density", "program": "our DFT code", "known_error": "In our tests on over 100 crystals, our DFT code's and VASP's mean charges of an element differed by 0.01 e in the median, and by about 0.3 e at most, in perchlorates, where our DFT code's match a calculation with all the electrons."}, "notes": ["A Bader charge is not an oxidation state: in a salt it's usually smaller, and in an alloy it also counts how the atoms share the space.", "Our own script averages the atoms' charges, and gives any maximum of the density on a bond between two like atoms of a non-metal or metalloid to those atoms.", "The remaining notes are on the crystal's structure and ground state.", "The gap in r²SCAN is typically 20 to 30% too narrow, by our tests."], "structure": {"cell": {"a": 6.64, "b": 11.504, "c": 6.951, "beta": 108.61}, "sites": [["Na", "2a", 0, 0, 0], ["Na", "4g", 0, 0.3347, 0], ["Y", "2d", 0, 0.5, 0.5], ["Sc", "4h", 0, 0.167, 0.5], ["S", "4i", 0.2278, 0, 0.7212], ["S", "8j", 0.2467, 0.327, 0.7205]], "relaxed_in": "r²SCAN", "starting_structure": "a calculated one from the Alexandria database"}, "values": {"mean_charges_e": {"Na": 0.86, "Y": 2.02, "Sc": 1.9, "S": -1.4}, "mean_basin_volumes_Å3": {"Na": 9.1, "Y": 14.0, "Sc": 10.2, "S": 31.6}}, "ground_state": {"method": "r²SCAN", "program": "our DFT code", "energy_above_hull_meV_per_atom": 8, "magnetic_order": "none"}, "run_times": {"this_property": ["Our DFT code, r²SCAN single point with Bader charges (12 atoms, 180 k-points): 33 s on 4 vCPUs (Intel Xeon)."]}}